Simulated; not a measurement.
{"title": "HF breaking the last Si–Ge back bond of (*Ge)SiH(OH)₂, with H₂O as the proton's relay, on Ge(111), with one H on each top Ge atom", "sort": "cleavage of the last back bond", "process": "chemical etching, by neutral molecules or atoms in a vacuum, with no ions, light or solvent", "equation": "(*Ge)SiH(OH)₂ + HF(g) + H₂O(g) → *GeH + H₂O(g) + SiHF(OH)₂(g)", "notation": "A star marks an atom that is bound to the rest of the solid, a dot a dangling bond, and (g) one molecule or atom in the gas.", "surface": "Ge(111), with one H on each top Ge atom. In place of one H, a further Si atom with H, OH and OH was bound to the surface.", "molecules": ["HF, hydrogen fluoride", "H₂O, water"], "series": [{"series": "A molecule breaks one of a surface atom's bonds (the etchant: HF; the surface: Ge(111), with one H on each top Ge atom; the site: 1; the bond: to *Ge (a back bond); the atom's end groups: H(OH)₂; the atom's bonds to the solid: 1; the added atom: Si)", "what_changes": "the proton's relay", "here": "H₂O"}, {"series": "A molecule breaks one of a surface atom's bonds (the etchant: HF; the proton's relay: H₂O; the surface: Ge(111), with one H on each top Ge atom; the site: 1; the bond: to *Ge (a back bond); the atom's bonds to the solid: 1; the added atom: Si)", "what_changes": "the atom's end groups", "here": "H(OH)₂"}], "method": {"slab": "The slab was cut from the bulk crystal, with 3 bilayers and an H-capped back. The lowest bilayer and its H are held. For this record DFT relaxed all but the 27 held atoms of the slab's 77 (Ge₅₄SiH₂₀O₂), in a periodic cell of 12.00 by 12.00 Å at 120° (1.25 nm²) that is 27.5 Å high. The cell's sides and the held atoms' places were set beforehand, with our DFT code, another plane-wave PAW code.", "dft": "Plane-wave PAW DFT in VASP 6.6.1, with a cutoff of 500 eV, a 2×2 mesh of k-points shifted from Γ by 0.5 and 0.5 of a step, Gaussian smearing of 0.01 eV and a dipole correction. Each gas is one molecule in a box, at the same cutoff. The PAW datasets are VASP's F_GW_new, Ge_GW, Ge_d, H_GW, O_GW_new and Si, whose projectors are applied in real space on slabs. Of an element's two, the one with the d shell as valence is for its atoms in the bonds that the search named, those that leave, those bound to N, O or F before the step, and a gas's. Structures were converged on r²SCAN+rVV10's own forces, to 0.045 eV/Å unless a doubt says otherwise, by our optimiser, in which a learned potential only chooses the next point. Each energy is then a single point from a fresh start, with its total moment held at a whole number. Where a closed shell on a slab had orbitals that polarise easily, or a narrow gap, a start with opposed moments was tried too, and a triplet if that won, if the gap was narrow or, in r²SCAN+rVV10, if one atom had filled and empty levels close together. A molecule with a small gap was tried at other total moments. Other methods began from r²SCAN+rVV10's moments, and on a slab kept an open shell's total. The lowest state is given, and that search can miss a lower one. The values in HSE06-D3(BJ), rev-vdW-DF2 and RPBE are such single points on r²SCAN+rVV10's structures, and not those methods' own minima or saddles. RPBE has no dispersion term, so can put a state that dispersion binds, as it does a large adsorbed molecule, far too high. Short launches in RPBE start each run, seed its spins, and print the charges of r²SCAN+rVV10's orbitals, which they then hold still. Their energies and forces, of which VASP can warn, aren't used. HSE06's exact exchange is on VASP's coarser grid (PRECFOCK = Fast), which by an estimate puts about 1% of such cases off by 0.02 to 0.05 eV, or over 10% of a small value.", "search": "Paths were searched with the potential PET-MAD (PET-MAD-S 1.6, learned from r²SCAN without spin), with D3(BJ) added. From 1 choice of reacting atoms it relaxed 179 poses with the bonds half made, tried to climb from 30 of them to saddles, and drove the bonds from 16 other starts, and found 22 paths, repeats included. 5 of the lowest paths were then tried in DFT. The record gives one that runs downhill from the gas if there is one, and otherwise the lowest, preferring those without side reactions. Each saddle has a negative curvature in DFT, and was followed down on both sides. A lower path, or another reaction altogether, may exist. Any barrier between the gas and the path's start wasn't searched for in DFT. Beside those counts, a second search from 40 new starts, with another learned potential, offered DFT no further path. The lowest product was also sought by a second search, from new starts. Adsorbed forms were then sought again, by 234 relaxations on PET-MAD, this time also keeping those in which a proton passes to a base. DFT relaxed 1 of the new forms, which gave the adsorbed complex.", "clusters": "A value “on a cluster” is the slab's in HSE06-D3(BJ), plus the named method's less HSE06-D3(BJ)'s on H15FGe4O3Si, which is cut from each structure around the reacting atoms, with H on its 9 cut bonds. A gas is its own cluster. Those runs are PySCF's, all-electron and scalar-relativistic (X2C), with density fitting and no counterpoise correction. The functionals are in x2c-TZVPPall with added diffuse functions, and the VV10 and rVV10 terms are evaluated on densities that were converged without them. Whatever the cluster leaves out, such as most of a molecule's binding by dispersion, stays the hybrid's. As a test of the cut, the change from r²SCAN+rVV10 to HSE06-D3(BJ) in the barrier differs by 0.00 eV between cluster and slab, or 0% of that value. In six steps of deposition, ωB97M-V's values on a cluster lay a mean 0.07 eV (6%) from its values on the whole slab in our DFT code, mostly binding more, and 0.19 eV (25%) for one adsorption.", "zero_point_terms": "They are harmonic, from the vibrations of 15 atoms at and around the reacting bonds, with all the others held. DFT's are from central differences of 0.03 Å, which soften the turning of an X–H, so that a free H₂'s or HF's reads up to about 200i cm⁻¹. "}, "known_errors": ["Where 17 saddles from the same search were set against experiments, mostly for small molecules on silicon and metals, r²SCAN+rVV10's energy from the gas was off by 0.38 eV on average (70% of their mean size), and too low in 16. Against seven measured activation energies of eliminations from silanes, halodisilanes and germanes in the gas, r²SCAN+rVV10 with zero-point terms was off by 0.18 eV on average (8%), and missed our mark on the changes between like reactions (0.28 eV off, or about 100% of their mean size). On those molecules ωB97M-V (7%) and CCSD(T) (5%) met our marks. The highest step of one atom's removal didn't predict the measured activation energies of eight whole etches of Si and SiO₂, and missed our mark. Three of those, all by halogens or their atoms, had a stage for which no path to a stable product was found, and the other five were off by 0.8 eV on average (about 80%). These checks, and any counts of repeated searches, are from calculations in our DFT code, another code. The quickest 26 of 28 steps that were searched afresh in both codes had the same sort of outcome, though in one a search found only a part of the path. Their r²SCAN+rVV10 barriers and other energies differed by a mean 0.018 eV (under 2%), and by at most 0.05 eV but for two reaction energies (0.13 and 0.28 eV), whose searches probably found different products. The other 2 weren't compared.", "In a random 44 steps with a whole barrier, a harder search from another seed moved that by a mean 0.04 eV (3%), and lowered no highest saddle by over 0.05 eV, but in two it found only a barrier 0.3 or 0.5 eV (5 or 48%) higher. Of eight with a partial or stray path, it lowered one by 1.05 eV (75% of those barriers' mean). Of 11 with no barrier, it gave a saddle in one. ", "Energies are electronic ones, extrapolated to no smearing, with no zero-point, thermal or entropy terms and no spin–orbit coupling. They hold for this slab and coverage, and the slab's size wasn't varied for this case.", "A lower adsorbed form may still lie nearby. "], "reacting_bonds": {"mechanism_searched": "The reacting Si atom gains F, and the Ge atom from which it parts gains H. The proton goes by way of H₂O, which takes it and gives up one of its own.", "site_and_mechanism": "by a relay", "bonds_to_form": ["Si72–F78", "O80–H79", "Ge46–H81"], "bonds_to_break": ["F78–H79", "O80–H81", "Si72–Ge46"]}, "outcome": "Two saddles were found on the path.", "values": [{"quantity": "barrier", "definition": "The energy of saddle 1 less that of the adsorbed complex. It's the path's largest rise from a minimum to a later saddle. The path itself starts 0.06 eV above the latter, and no barrier between those two was calculated.", "eV": {"r²SCAN+rVV10": 1.01, "HSE06-D3(BJ)": 1.15, "rev-vdW-DF2": 0.94, "RPBE": 1.16, "ωB97M-V on a cluster": 1.05}, "agreement": "The slab's 3 methods with dispersion span 0.21 eV, or 21% of r²SCAN+rVV10's value.", "zero_point_term_to_add_eV": {"r²SCAN+rVV10": 0.0}}, {"quantity": "saddle's energy from the gas", "definition": "The energy of saddle 1 less that of the reactants apart. It's negative where the saddle lies below the gas's level.", "eV": {"r²SCAN+rVV10": -0.16, "HSE06-D3(BJ)": 0.07, "rev-vdW-DF2": -0.15, "RPBE": 0.54, "ωB97M-V on a cluster": 0.04}, "agreement": "The slab's 3 methods with dispersion disagree on the sign, and span 0.23 eV, or 144% of r²SCAN+rVV10's value. RPBE, without dispersion, has the opposite sign to r²SCAN+rVV10. ωB97M-V on a cluster has the opposite sign to r²SCAN+rVV10.", "zero_point_term_to_add_eV": {"r²SCAN+rVV10": 0.21}}, {"quantity": "reverse barrier", "definition": "The energy of saddle 1 less that of the path's end. It's the largest such rise on the way back from the path's end.", "eV": {"r²SCAN+rVV10": 1.75, "HSE06-D3(BJ)": 1.76, "rev-vdW-DF2": 1.55, "RPBE": 1.99, "ωB97M-V on a cluster": 1.92}, "agreement": "The slab's 3 methods with dispersion span 0.21 eV, or 12% of r²SCAN+rVV10's value.", "zero_point_term_to_add_eV": {"r²SCAN+rVV10": 0.1}}, {"quantity": "adsorption energy", "definition": "The energy of the adsorbed complex less that of the reactants apart. It's negative where the gas binds, before it reacts. Only places near the reacting sites were searched.", "eV": {"r²SCAN+rVV10": -1.17, "HSE06-D3(BJ)": -1.07, "rev-vdW-DF2": -1.09, "RPBE": -0.62, "ωB97M-V on a cluster": -1.01}, "agreement": "The slab's 3 methods with dispersion agree on the sign, and span 0.10 eV, or 9% of r²SCAN+rVV10's value. RPBE, without dispersion, has the same sign as r²SCAN+rVV10.", "zero_point_term_to_add_eV": {"r²SCAN+rVV10": 0.21}}, {"quantity": "reaction energy", "definition": "The energy of the products apart less that of the reactants apart. It's negative where the step releases energy. The surface after was relaxed from this path's end, and may not be in its lowest form.", "eV": {"r²SCAN+rVV10": -1.24, "HSE06-D3(BJ)": -0.99, "rev-vdW-DF2": -1.08, "RPBE": -1.4, "ωB97M-V on a cluster": -1.21}, "agreement": "The slab's 3 methods with dispersion agree on the sign, and span 0.25 eV, or 20% of r²SCAN+rVV10's value. RPBE, without dispersion, has the same sign as r²SCAN+rVV10.", "zero_point_term_to_add_eV": {"r²SCAN+rVV10": 0.01}}, {"quantity": "reaction energy before anything leaves", "definition": "The energy of the path's end less that of the reactants apart.", "eV": {"r²SCAN+rVV10": -1.91, "HSE06-D3(BJ)": -1.69, "rev-vdW-DF2": -1.7, "RPBE": -1.45, "ωB97M-V on a cluster": -1.88}, "agreement": "The slab's 3 methods with dispersion agree on the sign, and span 0.22 eV, or 12% of r²SCAN+rVV10's value. RPBE, without dispersion, has the same sign as r²SCAN+rVV10.", "zero_point_term_to_add_eV": {"r²SCAN+rVV10": 0.11}}, {"quantity": "desorption energy of what leaves", "definition": "The energy of the products apart less that of the path's end. It includes the surface's relaxation afterwards, and no barrier to it was searched for.", "eV": {"r²SCAN+rVV10": 0.66, "HSE06-D3(BJ)": 0.7, "rev-vdW-DF2": 0.62, "RPBE": 0.05, "ωB97M-V on a cluster": 0.67}, "agreement": "The slab's 3 methods with dispersion agree on the sign, and span 0.08 eV, or 12% of r²SCAN+rVV10's value. RPBE, without dispersion, has the same sign as r²SCAN+rVV10.", "zero_point_term_to_add_eV": {"r²SCAN+rVV10": -0.11}}], "rate_constants": {"about": "log₁₀ of rates in s⁻¹ over one saddle at one site, by harmonic transition-state theory. Each takes its method's energies, and r²SCAN+rVV10's quantum vibrations of the atoms that the zero-point terms cover, with those under 50 cm⁻¹ raised to that. The spread is that of the methods with dispersion. It isn't the whole error, since tunnelling, other paths, anharmonic motion and the other atoms' entropy are left out. None is given where a barrier is too low for the theory, or from a molecule that the method binds by under 3kT. They haven't been checked against measurements, and aren't rates of growth or etching.", "tables": [{"of": "From the adsorbed complex over saddle 1. The molecule can desorb instead, so this doesn't rank gases by how readily they react.", "rates": [{"celsius": 25, "log10_per_second": {"r²SCAN+rVV10": -5.5, "HSE06-D3(BJ)": -7.8, "rev-vdW-DF2": -4.3, "RPBE": -8.1, "ωB97M-V on a cluster": -6.2}, "spread_in_decades": 3.5}, {"celsius": 250, "log10_per_second": {"r²SCAN+rVV10": 1.6, "HSE06-D3(BJ)": 0.3, "rev-vdW-DF2": 2.3, "RPBE": 0.2, "ωB97M-V on a cluster": 1.3}, "spread_in_decades": 2.0}, {"celsius": 600, "log10_per_second": {"r²SCAN+rVV10": 5.4, "HSE06-D3(BJ)": 4.6, "rev-vdW-DF2": 5.8, "RPBE": 4.5, "ωB97M-V on a cluster": 5.2}, "spread_in_decades": 1.2}]}, {"of": "Backwards from the path's end over saddle 1. The molecule can desorb instead, so this doesn't rank gases by how readily they react.", "rates": [{"celsius": 25, "log10_per_second": {"r²SCAN+rVV10": -20.7, "HSE06-D3(BJ)": -21.0, "rev-vdW-DF2": -17.3, "RPBE": null, "ωB97M-V on a cluster": -23.6}, "spread_in_decades": 6.3}, {"celsius": 250, "log10_per_second": {"r²SCAN+rVV10": -7.8, "HSE06-D3(BJ)": -7.9, "rev-vdW-DF2": -5.8, "RPBE": null, "ωB97M-V on a cluster": -9.4}, "spread_in_decades": 3.6}, {"celsius": 600, "log10_per_second": {"r²SCAN+rVV10": -1.0, "HSE06-D3(BJ)": -1.1, "rev-vdW-DF2": 0.2, "RPBE": null, "ωB97M-V on a cluster": -2.0}, "spread_in_decades": 2.2}]}]}, "notes": ["A separate search over sites and conformers found no product of this equation alone that lies more than 0.05 eV below this path's."], "states": {"about": "All of these are r²SCAN+rVV10's, unless a key names another method. An atom's number is its place in the cell, and a bonded neighbour is any atom within about 1.3 times the sum of the covalent radii, which at a saddle can be a mere contact. Energies count from the surface before the step, with any arriving gas far away. An imaginary wavenumber is from DFT's curvature along a direction that the optimiser's model gave, so its size is roughly a lower limit. Stiff vibrations are the harmonic ones above 1300 cm⁻¹, of the atoms around the reacting bonds alone. A slab's gap and edges are those of the whole thin slab at its k-points, surface states and underside included, so they aren't the material's own. Those points omit Γ, so they can overstate even the slab's gap, and serve only to compare states. Where a molecule has no bound empty level, its LUMO is a state of its box. The dipole is the whole cell's, and is positive where its positive end is on top. Bader's charges are left out where their basins were doubtful, and on a slab with covalent bonds between like atoms, where their signs can mislead. Hirshfeld's are on another scale, and are usually several times smaller. ", "in_order": [{"state": "the surface before the step", "is": "a minimum", "lengths_Å": {"Si72–Ge46": 2.39}, "stiff_vibrations_per_cm": [2211, 3758, 3774], "bonded_neighbours_Å": {"Ge46": "Si72 2.39, Ge39 2.44, Ge37 2.44, Ge40 2.45", "Si72": "H73 1.48, O74 1.63, O76 1.64, Ge46 2.39"}, "hirshfeld_charges_e": {"Ge46": -0.02, "Si72": 0.38}, "gap_eV": {"r²SCAN+rVV10": 1.48, "HSE06-D3(BJ)": 1.82}, "band_edges_from_the_vacuum_eV": {"r²SCAN+rVV10": {"highest_filled": -5.02, "lowest_empty": -3.53}, "HSE06-D3(BJ)": {"highest_filled": -5.21, "lowest_empty": -3.4}}, "dipole_e_Å": -0.23}, {"state": "the first arriving gas", "is": "a molecule of HF", "lengths_Å": {"F78–H79": 0.92}, "stiff_vibrations_per_cm": [4055], "bonded_neighbours_Å": {"F78": "H79 0.92", "H79": "F78 0.92"}, "hirshfeld_charges_e": {"F78": -0.22, "H79": 0.22}, "homo_lumo_gap_eV": {"r²SCAN+rVV10": 9.72, "HSE06-D3(BJ)": 10.73}}, {"state": "the second arriving gas", "is": "a molecule of H₂O", "lengths_Å": {"O80–H81": 0.96}, "stiff_vibrations_per_cm": [1629, 3778, 3882], "bonded_neighbours_Å": {"O80": "H81 0.96, H82 0.96", "H81": "O80 0.96"}, "hirshfeld_charges_e": {"O80": -0.31, "H81": 0.15}, "homo_lumo_gap_eV": {"r²SCAN+rVV10": 7.19, "HSE06-D3(BJ)": 7.95}}, {"state": "the adsorbed complex", "is": "a minimum off the path, the lowest that was found with the gas whole, which may lie at another site", "energy_eV": -1.17, "lengths_Å": {"O80–H79": 1.49, "F78–H79": 0.98, "O80–H81": 0.99, "H81–O76": 1.74, "F78–H75": 1.76}, "stiff_vibrations_per_cm": [1640, 2212, 2806, 3368, 3529, 3653, 3828], "bonded_neighbours_Å": {"H75": "O74 0.98", "O76": "H77 0.97, Si72 1.67", "F78": "H79 0.98", "H79": "F78 0.98", "O80": "H82 0.96, H81 0.99", "H81": "O80 0.99"}, "hirshfeld_charges_e": {"H75": 0.12, "O76": -0.26, "F78": -0.2, "H79": 0.12, "O80": -0.22, "H81": 0.12}, "gap_eV": {"r²SCAN+rVV10": 1.48, "HSE06-D3(BJ)": 1.82}, "dipole_e_Å": 0.14}, {"state": "the path's start", "is": "a minimum", "energy_eV": -1.1, "lengths_Å": {"Si72–F78": 3.66, "O80–H79": 1.49, "Ge46–H81": 4.29, "F78–H79": 0.99, "O80–H81": 0.98, "Si72–Ge46": 2.39}, "stiff_vibrations_per_cm": [1643, 2218, 2772, 3422, 3478, 3783, 3795], "bonded_neighbours_Å": {"Ge46": "Si72 2.39, Ge39 2.44, Ge40 2.45, Ge37 2.45", "Si72": "H73 1.48, O74 1.61, O76 1.67, Ge46 2.39", "F78": "H79 0.99", "H79": "F78 0.99", "O80": "H82 0.96, H81 0.98", "H81": "O80 0.98"}, "hirshfeld_charges_e": {"Ge46": -0.02, "Si72": 0.38, "F78": -0.2, "H79": 0.12, "O80": -0.21, "H81": 0.12}, "gap_eV": {"r²SCAN+rVV10": 1.47, "HSE06-D3(BJ)": 1.81}, "dipole_e_Å": -0.28}, {"state": "saddle 1", "is": "a saddle", "energy_eV": -0.16, "lengths_Å": {"Si72–F78": 1.7, "O80–H79": 1.02, "Ge46–H81": 3.78, "F78–H79": 1.46, "O80–H81": 1.0, "Si72–Ge46": 2.85}, "angles_deg": {"H79–F78–Si72": 110, "Ge46–Si72–F78": 81, "F78–H79–O80": 177, "H81–O80–H79": 107, "O80–H81–Ge46": 91, "Si72–Ge46–H81": 62}, "stiff_vibrations_per_cm": [1601, 1671, 2202, 2712, 2863, 3075, 3719, 3826], "bonded_neighbours_Å": {"Ge46": "Ge39 2.47, Ge40 2.48, Ge37 2.48, Si72 2.85", "Si72": "H73 1.48, O74 1.64, O76 1.65, F78 1.70, Ge46 2.85", "F78": "Si72 1.70", "H79": "O80 1.02", "O80": "H81 1.00, H82 1.01, H79 1.02", "H81": "O80 1.00"}, "hirshfeld_charges_e": {"Ge46": -0.05, "Si72": 0.43, "F78": -0.16, "H79": 0.14, "O80": -0.08, "H81": 0.15}, "gap_eV": {"r²SCAN+rVV10": 1.45, "HSE06-D3(BJ)": 1.78}, "dipole_e_Å": 0.23}, {"state": "intermediate 1", "is": "a minimum", "energy_eV": -0.53, "lengths_Å": {"Si72–F78": 1.63, "O80–H79": 1.0, "Ge46–H81": 3.58, "F78–H79": 1.65, "O80–H81": 1.02, "Si72–Ge46": 3.81}}, {"state": "saddle 2", "is": "a saddle", "energy_eV": -0.42, "lengths_Å": {"Si72–F78": 1.63, "O80–H79": 1.0, "Ge46–H81": 2.73, "F78–H79": 1.62, "O80–H81": 0.99, "Si72–Ge46": 3.73}, "angles_deg": {"H79–F78–Si72": 116, "Ge46–Si72–F78": 80, "F78–H79–O80": 159, "H81–O80–H79": 103, "O80–H81–Ge46": 126, "Si72–Ge46–H81": 58}, "imaginary_wavenumber_per_cm": 252, "stiff_vibrations_per_cm": [1592, 1651, 2353, 2533, 3199, 3296, 3609, 3850], "bonded_neighbours_Å": {"Ge46": "Ge39 2.48, Ge40 2.48, Ge37 2.49", "Si72": "H73 1.46, O74 1.62, O76 1.62, F78 1.63", "F78": "Si72 1.63", "H79": "O80 1.00", "O80": "H81 0.99, H79 1.00, H82 1.03", "H81": "O80 0.99"}, "hirshfeld_charges_e": {"Ge46": -0.11, "Si72": 0.52, "F78": -0.15, "H79": 0.17, "O80": -0.07, "H81": 0.16}, "gap_eV": {"r²SCAN+rVV10": 1.43, "HSE06-D3(BJ)": 1.76}, "dipole_e_Å": 0.63}, {"state": "the path's end", "is": "a minimum", "energy_eV": -1.91, "lengths_Å": {"Si72–F78": 1.61, "O80–H79": 0.97, "Ge46–H81": 1.54, "F78–H79": 2.21, "O80–H81": 2.87, "Si72–Ge46": 4.28}, "stiff_vibrations_per_cm": [1618, 2077, 2304, 3490, 3722, 3815, 3844], "bonded_neighbours_Å": {"Ge46": "H81 1.54, Ge39 2.43, Ge37 2.44, Ge40 2.44", "Si72": "H73 1.47, F78 1.61, O76 1.62, O74 1.62", "F78": "Si72 1.61", "H79": "O80 0.97", "O80": "H82 0.96, H79 0.97", "H81": "Ge46 1.54"}, "hirshfeld_charges_e": {"Ge46": 0.05, "Si72": 0.51, "F78": -0.2, "H79": 0.15, "O80": -0.24, "H81": -0.06}, "gap_eV": {"r²SCAN+rVV10": 1.48, "HSE06-D3(BJ)": 1.82}, "dipole_e_Å": -0.09}, {"state": "the surface after the step", "is": "a minimum", "lengths_Å": {"Ge46–H81": 1.54}, "stiff_vibrations_per_cm": [2037], "bonded_neighbours_Å": {"Ge46": "H81 1.54, Ge39 2.44, Ge40 2.44, Ge37 2.44", "H81": "Ge46 1.54"}, "hirshfeld_charges_e": {"Ge46": 0.05, "H81": -0.06}, "gap_eV": {"r²SCAN+rVV10": 1.49, "HSE06-D3(BJ)": 1.82}, "band_edges_from_the_vacuum_eV": {"r²SCAN+rVV10": {"highest_filled": -4.69, "lowest_empty": -3.2}, "HSE06-D3(BJ)": {"highest_filled": -4.87, "lowest_empty": -3.06}}, "dipole_e_Å": 0.0}, {"state": "the first leaving gas", "is": "a molecule of H₂O", "lengths_Å": {"O80–H79": 0.96}, "stiff_vibrations_per_cm": [1635, 3780, 3883], "bonded_neighbours_Å": {"H79": "O80 0.96", "O80": "H82 0.96, H79 0.96"}, "hirshfeld_charges_e": {"H79": 0.15, "O80": -0.31}, "homo_lumo_gap_eV": {"r²SCAN+rVV10": 7.2, "HSE06-D3(BJ)": 7.96}}, {"state": "the second leaving gas", "is": "a molecule of SiH₃O₂F", "lengths_Å": {"Si72–F78": 1.59}, "stiff_vibrations_per_cm": [2313, 3850, 3853], "bonded_neighbours_Å": {"Si72": "H73 1.46, F78 1.59, O74 1.62, O76 1.63", "F78": "Si72 1.59"}, "hirshfeld_charges_e": {"Si72": 0.53, "F78": -0.21}, "homo_lumo_gap_eV": {"r²SCAN+rVV10": 8.01, "HSE06-D3(BJ)": 8.62}}]}, "structures": {"about": "Positions in Å of the reacting groups and the atoms that hold them, with the vacuum along +z. The minima and saddles are r²SCAN+rVV10's. The slab is periodic in its plane, so two bonded atoms may be printed a cell apart.", "the path's start": "Ge37 2.02 8.07 14.09; Ge39 4.00 4.62 14.08; Ge40 5.99 8.06 14.04; Ge46 4.01 6.91 14.91; Si72 4.35 6.99 17.28; H73 5.81 7.01 17.54; O74 3.73 5.74 18.09; H75 2.77 5.56 18.10; O76 3.66 8.39 17.86; H77 4.04 9.23 17.56; F78 1.09 5.64 18.24; H79 1.01 6.60 18.43; O80 1.07 8.07 18.66; H81 1.98 8.34 18.40; H82 0.48 8.54 18.06", "saddle 1": "Ge37 2.12 8.01 14.07; Ge39 4.00 4.71 14.10; Ge40 5.92 8.02 14.11; Ge46 4.01 6.91 15.22; Si72 4.67 7.56 17.91; H73 5.96 7.54 17.18; O74 5.30 7.08 19.35; H75 4.69 6.86 20.05; O76 4.04 9.08 17.87; H77 4.63 9.75 17.50; F78 3.16 6.82 18.17; H79 2.08 7.76 17.88; O80 1.30 8.38 17.65; H81 1.68 9.16 17.15; H82 0.71 7.86 17.02", "saddle 2": "Ge37 2.14 8.02 14.03; Ge39 4.00 4.73 14.10; Ge40 5.89 8.01 14.10; Ge46 4.00 6.91 15.27; Si72 4.97 7.52 18.82; H73 5.86 6.64 18.07; O74 5.62 7.74 20.29; H75 5.35 8.49 20.81; O76 4.49 8.91 18.14; H77 5.02 9.35 17.46; F78 3.54 6.76 19.04; H79 2.29 7.32 18.17; O80 1.75 7.95 17.61; H81 2.42 8.33 16.98; H82 1.06 7.44 17.03", "the path's end": "Ge37 2.01 8.08 14.04; Ge39 4.00 4.61 14.05; Ge40 6.00 8.08 14.09; Ge46 3.99 6.91 14.82; Si72 5.40 7.10 18.85; H73 6.09 6.28 17.85; O74 6.44 7.23 20.09; H75 6.29 7.93 20.73; O76 4.91 8.55 18.34; H77 3.95 8.62 18.15; F78 4.09 6.27 19.29; H79 2.27 7.31 18.58; O80 2.18 8.19 18.21; H81 3.93 6.87 16.36; H82 1.59 8.09 17.45"}, "run_times": ["relaxations with the learned potential PET-MAD and D3(BJ) (77 atoms): 75 s on 8 vCPUs (AMD EPYC).", "search for the step's paths with the learned potential PET-MAD and D3(BJ) (82 atoms): 6,056 s on 16 vCPUs (AMD EPYC).", "starts for a second search with the learned potential PET-MAD and D3(BJ) (82 atoms): 327 s on 8 vCPUs (AMD EPYC).", "searches for saddles and their ends with a learned potential, and not DFT (82 atoms): 269 s on one shared H100.", "search for the lowest product with the learned potential PET-MAD and D3(BJ), 2 runs (79 to 82 atoms): 84 to 115 s each on 16 vCPUs (Intel Xeon).", "first guesses at the step's saddles with the learned potential PET-MAD and D3(BJ) (79 atoms): 324 s on 16 vCPUs (AMD EPYC).", "relaxations with a learned potential, and not DFT (72 atoms): 14 s on one shared H100.", "checks of the proposed structures with the learned potential PET-MAD and D3(BJ) (79 atoms): 58 s on 8 vCPUs (AMD EPYC).", "search for adsorbed complexes with the learned potential PET-MAD and D3(BJ), 2 runs (82 atoms): 457 to 529 s each on 16 vCPUs (AMD EPYC).", "single points of a molecule or a capped cluster in HSE06-D3(BJ), ωB97M-V, r²SCAN+rVV10, in a triple-zeta basis, in PySCF, 6 runs (2 to 19 atoms): 8 to 193 s each on 8 vCPUs (AMD EPYC, Intel Xeon).", "single points of a molecule or a capped cluster in HSE06-D3(BJ), ωB97M-V, r²SCAN+rVV10, in a triple-zeta basis, in PySCF, 5 runs (24 atoms): 171 to 242 s each on 16 vCPUs (AMD EPYC, Intel Xeon)."]}